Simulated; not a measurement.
{"formula": "La3SbO3", "space_group": "C2/m", "property": "point defect", "of": {"defect": "Sb vacancy"}, "method": {"name": "r²SCAN supercell at one k-point, searched from several starting structures in PBEsol, corrected for its size, and set against HSE06's band edges", "program": "VASP 6.6.1, with our DFT code for the band edges and the permittivity, and pydefect 0.10.1 for the correction", "known_error": "Seven anion vacancies' levels were 0.6 eV from measured ones on average; formation energies were 0.5 eV off for Schottky and Frenkel pairs, nearly all in halides, and a like calculation of neutral oxygen vacancies was 0.8 eV off."}, "notes": ["Charges from +3 to +1 were calculated, in a supercell of 70 atoms whose images lie 12.4 Å apart. There, at one mean-value k-point, away from Γ, VASP relaxed five defect structures with PBEsol, and then, with r²SCAN, the best at each charge that the defect held. A relaxation stops, often at its first step in the second functional, once it is predicted to gain under 4 meV more in the first or 8 meV in the second, and that gain is counted. One that runs out of steps may have up to 50 meV left. The size correction (after Kumagai and Oba) uses a static permittivity of 23 to 31 by axis."], "caution": "Some of these results are doubtful; see the notes after them.", "structure": {"cell": {"a": 13.893, "b": 4.123, "c": 12.379, "beta": 118.66}, "sites": [["La", "4i", 0.1192, 0, 0.4442], ["La", "4i", 0.1279, 0, 0.8989], ["La", "4i", 0.3462, 0, 0.7933], ["Sb", "4i", 0.377, 0, 0.317], ["O", "4i", 0.064, 0, 0.2024], ["O", "4i", 0.3104, 0, 0.589], ["O", "4i", 0.3392, 0, 0.9883]], "relaxed_in": "r²SCAN", "starting_structure": "a measured one from the Crystallography Open Database"}, "values": {"host_band_gap_eV": 1.3, "stable_charges": null, "transition_levels": [{"charges": "+2/+1", "above_valence_band_eV": 0.43, "below_conduction_band_eV": 0.87}, {"charges": "+1/0", "above_valence_band_eV": null, "below_conduction_band_eV": null}], "formation_energy_with_fermi_level_at_valence_band_top_eV": {"+3": -0.18, "+2": -0.32, "+1": 0.11, "0": null}, "formation_energy_with_fermi_level_in_mid_gap_eV": 0.76, "growth_for_these_energies": {"favours_the_defect": "most", "chemical_potentials_from_elements_at_0_K_eV": {"Sb": -2.6}, "in_equilibrium_with": ["solid La₂O₃ from the Materials Project", "solid La₇Sb₄O₄ (structure by analogy)"]}, "opposite_growth": {"chemical_potentials_from_elements_at_0_K_eV": {"Sb": -1.33}, "in_equilibrium_with": ["solid La₂SbO₂ from our own calculations"], "adds_to_formation_energy_eV": 1.27}, "unpaired_electrons": {"+2": 1, "+1": 0}, "capture_of_a_carrier": {"charge_before": 2, "captures": "electron", "zero_phonon_line_eV": 0.87, "relaxation_energy_eV": 0.25, "mean_phonon_energy_meV": 35, "huang_rhys_factor": 7.0, "classical_barrier_to_nonradiative_capture_eV": 0.38, "emission_peak_if_radiative_eV": 0.62, "emission_width_at_300_K_eV": 0.29}}, "ground_state": {"method": "r²SCAN", "program": "our DFT code", "energy_above_hull_meV_per_atom": 0, "magnetic_order": "none"}, "notes_on_the_results": {"notes": ["Aligned by the mean electrostatic potential, HSE06's valence-band top lies 0.09 eV below r²SCAN's, and its conduction-band bottom 0.21 eV above r²SCAN's, whose gap is 0.99 eV with the supercell's settings. These values leave out spin–orbit coupling, which narrows the ground state's gap by 0.03 eV. Unless it is said below, a deep level stays put while those edges move, so its depth changes by that edge's shift.", "The level (+1/0) isn't settled: at a charge of 0, its electron might trap itself in so polar a crystal, and no distortion that would trap it was calculated. It isn't known whether the defect can turn negative.", "At a charge of +2, with one unpaired electron and 45% of the atoms' spin on four La, its 8 nearest La (at first 3.35 to 3.60 Å away) move about 0.05 Å outwards, and its 10 nearest O (at first 3.84 to 4.08 Å away) move about 0.05 Å inwards. At a charge of +1, its 8 nearest La (at first 3.35 to 3.60 Å away) move about 0.05 Å outwards, and its 10 nearest O (at first 3.84 to 4.08 Å away) move by under 0.05 Å on average.", "At a charge of +2 the defect can capture an electron from the conduction-band bottom, which frees 0.87 eV. The atoms then move, by 1.7 amu^½ Å in mass-weighted distance, and give 0.25 eV to phonons, so the emission peaks at 0.62 eV. Of that relaxation, 0.14 eV is the correction for the cell's size, mostly for the ions' polarisation beyond it. The motion and its forces are only those within the cell. By the forces that set off that motion, the phonons' mean energy is 35 meV, and so the Huang–Rhys factor is 7.0. That makes the band 0.22 eV wide at half its height in the cold, and 0.29 eV at 300 K. The two states' parabolas cross 0.38 eV up, which is the classical barrier to capture without light. Any error in HSE06's gap passes into these energies. Stiff modes rule the phonons' mean energy, so the Huang–Rhys factor is a lower bound. The electron is taken from its band's edge, though by this method it first traps itself in this crystal, by perhaps 0.42 eV, which would lower the zero-phonon line by as much. In our tests in GaN, this method's emission peaks were 0.15 to 0.9 eV too low.", "Much of the conduction-band bottom lies on La, whose 4f levels r²SCAN misplaces, so the defect's levels are less sure than usual.", "These further numbers aren't settled. With a calculated band mass of 0.95 free-electron masses, a hydrogen-like model would bind the electron at a charge of 0 by roughly 0.018 eV.", "A separate search, for the crystal's doping limits, found this defect lower, with a formation energy at the valence-band top of 1.65 eV at a charge of −1, 2.39 eV at −2 and 3.49 eV at −3. So which charges are stable isn't settled, nor is any level or energy that this undercuts. With the Fermi level at the conduction-band bottom, O on Sb's site and a distant vacancy of O together cost 1.8 eV less, so there this vacancy may turn into such a pair.", "These numbers aren't settled, and are only for information. The charges that came out stable are +2, +1 and 0. With the Fermi level at the valence-band top, the formation energy came out at 1.40 eV or less at a charge of 0. A bound isn't a run's energy, but that of the next charge with a weakly bound carrier added.", "O₂ is taken as no richer than at 1000 K and 1 bar, and all else is at 0 K. With the Fermi level less than 0.16 eV above the valence-band top its energy is below zero, so it would form until it had pushed the Fermi level back.", "The remaining notes are on the crystal's structure and ground state.", "At its size, the gap in r²SCAN is typically 20 to 40% too narrow, by our tests, and can be under half the real one."]}, "run_times": {"this_property": ["Our DFT code, HSE06 single point with band energies (14 atoms, 54 k-points, bands at 4 k-points): 6.5 min on 16 vCPUs (AMD EPYC).", "Our DFT code, r²SCAN single point with band energies (14 atoms, 100 k-points, bands at 4 k-points): 23 s on 4 vCPUs (AMD EPYC).", "Our DFT code, r²SCAN DFPT Γ-point phonons, permittivity and Born charges with their ground state (14 atoms, 80 k-points, 405-point k-mesh for the density and further k-points of its own for the field's response): 3.0 min on 16 vCPUs (AMD EPYC).", "pydefect, finite-size charge corrections, 10 runs: 2 to 3 s each on 4 vCPUs (AMD EPYC), summing to 21 s.", "Its runs, timed or not, include those on the perfect crystal, and any on an element, but not those behind its hull of competing phases."]}}